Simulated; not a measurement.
{"formula": "Cs3Gd(PO4)2", "space_group": "P2_1", "property": "magnetic ordering temperature, exchange couplings and magnons", "method": {"name": "r²SCAN fit to collinear orders' energies, with a classical Monte Carlo", "program": "The DFT code and UppASD 6.0.2", "known_error": "Our tests had too few crystals with such spins to give its error."}, "notes": ["These values belong to the calculated collinear order, which may well not be the real one, and another order would have others.", "The couplings are from the energies of collinear orders, with the relaxed crystal held. 14 runs were made, in cells of up to 112 atoms. The k-meshes have 8 to 12 points.", "The model leaves out anisotropy, which can hold a collinear order against a small gain.", "The Curie–Weiss temperature is much rougher than an ordering temperature, and can have the wrong sign where couplings compete.", "A coupling's neighbours are the number of such pairs that an atom of its first site has, on average.", "With the same couplings, quantum spins S would have mean-field and Curie–Weiss temperatures (S + 1)/S times as large as these classical ones.", "The model leaves out the spins' dipolar energy, which matters where they order at a few kelvin.", "An element's sites are numbered as they come in the structure.", "The remaining notes are on the crystal's structure and ground state.", "The gap in r²SCAN is typically 20 to 30% too narrow, by our tests.", "r²SCAN can choose the wrong magnetic order, or give one to a crystal that really has none."], "caution": "Some of these results are doubtful; see the notes after them.", "values": {"curie_temperature_K": null, "mean_field_temperature_K": null, "curie_weiss_temperature_K": -0.26, "model_keeps_the_order": false, "magnon_bandwidth_meV": null, "mean_spins_with_what_they_induce_μB": {"Gd1": 7.0, "Gd2": 7.0}, "chief_couplings": [{"pair": "Gd1–Gd2", "distance_Å": 5.37, "neighbours": 1, "J_meV": -0.02}, {"pair": "Gd1–Gd2", "distance_Å": 5.41, "neighbours": 1, "J_meV": -0.02}, {"pair": "Gd1–Gd2", "distance_Å": 5.81, "neighbours": 1, "J_meV": -0.02}, {"pair": "Gd1–Gd2", "distance_Å": 7.72, "neighbours": 1, "J_meV": 0.0}, {"pair": "Gd1–Gd2", "distance_Å": 8.07, "neighbours": 1, "J_meV": 0.0}, {"pair": "Gd1–Gd1", "distance_Å": 6.57, "neighbours": 2, "J_meV": 0.0}, {"pair": "Gd2–Gd2", "distance_Å": 6.58, "neighbours": 2, "J_meV": 0.0}]}, "structure": {"cell": {"a": 10.355, "b": 10.429, "c": 10.615, "beta": 107.8}, "sites": [["Cs", "2a", 0.0102, 0, 0.2942], ["Cs", "2a", 0.0324, 0.3519, 0.1677], ["Cs", "2a", 0.2719, 0.0662, 0.0657], ["Cs", "2a", 0.2849, 0.4807, 0.5211], ["Cs", "2a", 0.3314, 0.599, 0.9571], ["Cs", "2a", 0.4751, 0.9006, 0.7199], ["Gd", "2a", 0.1592, 0.1481, 0.6643], ["Gd", "2a", 0.3421, 0.7921, 0.3339], ["P", "2a", 0.0962, 0.6711, 0.1447], ["P", "2a", 0.1345, 0.7989, 0.5773], ["P", "2a", 0.3617, 0.1392, 0.4243], ["P", "2a", 0.4007, 0.2783, 0.8501], ["O", "2a", 0.0114, 0.2545, 0.499], ["O", "2a", 0.023, 0.154, 0.797], ["O", "2a", 0.0551, 0.6167, 0.0048], ["O", "2a", 0.1213, 0.9361, 0.6301], ["O", "2a", 0.1393, 0.8148, 0.1497], ["O", "2a", 0.1994, 0.7087, 0.6919], ["O", "2a", 0.2182, 0.8048, 0.4793], ["O", "2a", 0.2254, 0.6032, 0.2368], ["O", "2a", 0.2695, 0.3436, 0.76], ["O", "2a", 0.2782, 0.1281, 0.5208], ["O", "2a", 0.2926, 0.2261, 0.3079], ["O", "2a", 0.3672, 0.1317, 0.8341], ["O", "2a", 0.3826, 0.003, 0.3738], ["O", "2a", 0.435, 0.3186, 0.9941], ["O", "2a", 0.4785, 0.8068, 0.2033], ["O", "2a", 0.4957, 0.6923, 0.4991]], "relaxed_in": "r²SCAN", "starting_structure": "a measured one from the Crystallography Open Database"}, "ground_state": {"method": "r²SCAN", "program": "dft", "energy_above_hull_meV_per_atom": 0, "magnetic_order": "ferromagnetic", "kind_of_order_is_decided_in_this_method": false}, "notes_on_the_results": {"notes": ["They are fitted to E = −Σ J e·e over pairs of unit vectors, so a positive J favours parallel spins. There are 7 couplings, out to 8.1 Å, which take in those of longer bonds. The fit misses the energies by 0.00 meV per spin, where those energies span 0.06 meV per spin. One of the orders lies 0.06 meV per spin below the calculated order.", "All of one atom's couplings add up to: Gd1 −0.07, Gd2 −0.06 meV.", "Cooled in UppASD, the model ends in another collinear order, 0.06 meV per spin below this order. In that state the Gd1–Gd2 pairs at 5.41 Å that are parallel in this order have a mean cosine of −1.00, and the Gd1–Gd2 pairs at 5.81 Å that are parallel in this order have a mean cosine of −1.00.", "In a classical Monte Carlo (UppASD) the cooled state orders at 0.07 K, against 0.21 K in mean field. Since that state isn't the collinear order that was calculated, neither of its temperatures is given as a value. In one direction its order has next to no stiffness, since its layers or chains are hardly coupled or since couplings cancel, and a lone layer or chain of such spins never quite orders. So the Monte Carlo's figure is only an estimate: the temperature at which the order spreads across the finite sample that was simulated, or across one of its layers. Whether and where the real crystal orders would depend on its anisotropy and on quantum fluctuations, which are left out.", "The remaining notes are on the crystal's structure and ground state.", "The magnetic order is undecided, since the lowest states are too close to rank with confidence."]}, "run_times": {"this_property": ["r²SCAN single point, 14 runs (spin-polarised): from 30 s (56 atoms, 12 k-points) to 93 s (112 atoms, 9 k-points) on 16 vCPUs (AMD EPYC), summing to 14 min.", "UppASD, classical Heisenberg Monte Carlo temperature scan with the model's ground state (4 spins and 14 couplings per cell, supercells of some thousands of spins): 66 s on 16 vCPUs (AMD EPYC).", "Together these used 4.1 vCPU-hours."]}}